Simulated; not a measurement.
{"fragment": "SiH4", "formula": "SiH4", "covered_by": "CH2CHCH2*, 4 in the cell, or 2.5 a nm²", "face": "IrSi(011)", "about": "Part of a network of reactions for the thermal atomic layer deposition of IrSi on itself. The slab was cut from the crystal at rev-vdW-DF2's lattice (a = 5.556, b = 3.295, c = 6.265 Å), and is 7.4 Å thick, with its lowest 50% of atoms held and Si outermost. In rev-vdW-DF2 it had the lowest surface energy, by only 1 to 3%, of 38 endings of 9 low-index faces that aren't polar, each in its smallest cell, at chemical potentials midway between those of the film's equilibria with its two neighbouring solids. In rev-vdW-DF2's tests of this slab with Cl, CO and an adatom, a finer k-mesh than the energies' moved an energy of adsorption by up to 0.03 eV (1.6%), and more held layers by 0.07 eV (4.1%), where the percentages are of those energies' mean size.", "method": "Plane-wave PAW DFT in our DFT code. rev-vdW-DF2 made the structures and vibrations, from starts that learned potentials proposed, and r²SCAN+rVV10, optB88-vdW and RPBE are single points on those structures. optB88-vdW is close kin to rev-vdW-DF2, so their agreement shows little. RPBE has no dispersion, so it binds large fragments too weakly, to the slab and to each other. A star marks what is adsorbed. Energies are electronic, with no zero-point energy unless they say so. PET-MAD ran with D3 dispersion. The slab is Ir48Si48, with its lowest 48 atoms held, in a cell of 1.57 nm² by 25 Å, with a dipole correction. Its k-mesh is 2×2 shifted for structures and 2×2 shifted for energies, which are extrapolated from a Gaussian smearing of 0.2 eV. Each energy had a search for lower electronic states. rev-vdW-DF2's also tested for a magnet, and the other methods have spin only where it found one. In a bond or a structure the slab's atoms are marked (s) and the layer's (l), and z is from the slab's highest atom under the layer alone. Atoms count as bonded within 1.22 times the sum of their covalent radii plus 0.1 Å, and hollows of different stacking aren't told apart. Wavenumbers are with the slab held still, so by the reduced mass the stretch of a bond to one of its atoms is too low, by up to about half where that atom is much the lighter. The layer is held still too, so the stretch of a heavy atom's bond to one of its light atoms can be several times too low. The layer's copies are spectators, and whatever the equation names is added to them. Every structure has that same count, which stay whole on the slab but are arranged anew, and its energy is taken against the layer alone, as its own search arranged it, which needn't be the lowest way. What is added can squeeze the spectators into the rest of a small cell, which can cost more than on a wide face at this coverage. Only a metal atom that is added, bare or in a complex, may bond to spectators, and not if one of its ligands is their like. Any other bond to one counts as another species, and so as another step. Whether such a layer would form, or last at a process's temperature, isn't tested here.", "the_layer_alone_in_rev-vdW-DF2": {"copies_by_their_bonds": {"C to 1 Ir; C to 1 Si (×2)": 4}}, "known_errors": ["Against 9 binding energies of H, O and small molecules on Ru, Rh and Ir, derived from measurements, the mean absolute error was 0.33 eV (29% of the mean size) in rev-vdW-DF2, 0.49 (43%) in r²SCAN+rVV10, 0.33 (29%) in optB88-vdW and 0.29 (25%) in RPBE. In rev-vdW-DF2, all of them were too strong. RPBE's error is mostly that of NH₃ and two alkanes, which it binds too weakly or not at all. In rev-vdW-DF2, 7 differences between them of over 0.2 eV (0.61 on average) were 25% off, and 100% had the right sign. So rev-vdW-DF2 missed our pass mark (0.2 eV and 25%, with differences under 50% off and 85% right in sign). Trends between faces are barely tested. No measured case had a halogen, a precursor or a large ligand, or was on Mo or a compound.", "That check is of clean faces. Among spectators only two values were checked, water's binding among O on Ru and CO's barrier to burning among O on Rh (with 0.44 of a layer, against the measured 0.5), and the mean absolute error was 0.18 eV (20% of the mean size) in rev-vdW-DF2, 0.33 (37%) in r²SCAN+rVV10, 0.18 (21%) in optB88-vdW and 0.27 (30%) in RPBE. These are too few for a pass.", "A lower arrangement may exist. A fragment that is no step's reactant has seldom had such a start.", "Of 161 random states and tops on covered faces, a search twice as long from another seed found one lower by over 0.1 eV for 29 (18%), by 1.12 eV at most, and only a higher one for 25. It found one for 1 of the 2 that had none.", "In 14 random cases with no spin in the narrower cells, VASP's r²SCAN+rVV10 gave the saddles' heights over their two ends within 0.008 eV of this program's on average (1.0% of their mean size), and 0.04 eV at worst."], "search": "The learned potential PET-MAD relaxed 56 starts, and then 48 changes to the lowest. The starts brought the free molecule down onto the layer or into a hole in it, or took its poses from the clean face, so a lower form may lie behind a barrier. Some were set aside, as it broke up (4 starts). Another learned potential relaxed the lowest again. DFT relaxed 6 of the proposed structures.", "reaction": "SiH4(g) → SiH4*", "its_energy_eV": {"covered": {"rev-vdW-DF2": -0.24, "r²SCAN+rVV10": -0.24, "optB88-vdW": -0.32, "RPBE": 0.17, "range": "0.49 eV, 202% of their mean size (0.08 eV without RPBE)", "signs": "differ, but only by RPBE's"}, "clean": {"rev-vdW-DF2": -0.24, "r²SCAN+rVV10": -0.28, "optB88-vdW": -0.28, "RPBE": 0.14}}, "rise_from_the_clean_face_eV": {"rev-vdW-DF2": 0.0, "r²SCAN+rVV10": 0.04, "optB88-vdW": -0.04, "RPBE": 0.02, "range": "0.08 eV, of values near zero (0.08 eV without RPBE)", "signs": "differ"}, "in_rev-vdW-DF2": {"bonded": "it lies clear of the slab", "bonded_on_the_clean_face": "no bond to the slab", "bonds_to_the_slab_Å": "none, and the nearest contact is 3.28 Å", "own_bonds_Å": {"Si1–H2": 1.49, "Si1–H3": 1.49, "Si1–H4": 1.49, "Si1–H5": 1.49}, "bader_charge_e": -0.01, "bader_charges_e": {"Si1": 2.61, "H2": -0.66, "H3": -0.65, "H4": -0.66, "H5": -0.66}, "work_function_eV": {"the_layer_alone": 4.29, "with_it": 4.33}, "wavenumbers_cm-1": "45 55 64 111 135 172 876 884 886 946 947 2144 2165 2170 2173", "to_the_nearest_spectators_Å": ["H4–H(l) 2.87", "Si1–H(l) 3.06", "Si1–H(l) 3.13"], "structure_Å": "Si1 0.00 0.00 3.66; H2 1.35 0.00 4.29; H3 0.13 -0.06 2.17; H4 -0.72 1.25 4.04; H5 -0.76 -1.19 4.14; H(l) -0.69 3.69 2.52; H(l) 1.64 -2.13 2.19; H(l) -2.74 -0.85 2.42"}, "doubts": ["Some of these results are doubtful; see the notes after them."], "notes_on_the_results": {"doubts": ["In rev-vdW-DF2 3 of 5 starts of SiH4* on the clean face didn't stay as they were. The lowest of those became SiH3* + H*, 0.38 eV below the given state, which may be short-lived."]}, "run_times": ["a search for a fragment's layers with the learned potential PET-MAD (208 atoms): 10,047 s on 16 vCPUs (AMD EPYC).", "anneals by molecular dynamics, and relaxations with a learned potential, and not DFT (128 atoms): 137 s on one shared H100.", "relaxations with a learned potential, and not DFT, 2 runs (128 to 133 atoms): 2 to 3 s each on one shared H100.", "rev-vdW-DF2 relaxation of a slab in our DFT code, 10 runs (128 to 133 atoms): 119 to 451 s each on 16 vCPUs (AMD EPYC, Intel Xeon).", "rev-vdW-DF2 single point on a slab in our DFT code, with a search for lower electronic states, 3 runs (128 to 133 atoms): 147 to 431 s each on 16 vCPUs (AMD EPYC, Intel Xeon).", "a search for a fragment's poses with the learned potential PET-MAD (101 atoms): 160 s on 16 vCPUs (AMD EPYC).", "a search for a fragment's poses among spectators with the learned potential PET-MAD (133 atoms): 803 s on 16 vCPUs (Intel Xeon).", "r²SCAN+rVV10 single point on a slab in our DFT code, with a search for lower electronic states, 2 runs (128 to 133 atoms): 257 to 459 s each on 16 vCPUs (AMD EPYC, Intel Xeon).", "optB88-vdW single point on a slab in our DFT code, with a search for lower electronic states, 2 runs (128 to 133 atoms): 58 to 124 s each on 16 vCPUs (AMD EPYC, Intel Xeon).", "RPBE single point on a slab in our DFT code, with a search for lower electronic states, 2 runs (128 to 133 atoms): 38 to 94 s each on 16 vCPUs (AMD EPYC, Intel Xeon).", "rev-vdW-DF2 force constants of an adsorbate by finite differences in our DFT code (133 atoms): 1,573 s on 16 vCPUs (Intel Xeon)."]}